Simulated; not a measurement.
{"material": "a (111) superlattice of perovskite SrTiO₃ and SrSnO₃, with 1 and 1 planes of cations in turn, stress-free", "wanted": "its permittivity, soft modes and gap, as a capacitor's dielectric", "series": ["a (111) superlattice of perovskite SrTiO₃ and another oxide, with 1 and 1 planes of cations in turn, stress-free: that oxide changes", "a (hkl) superlattice of perovskite SrTiO₃ and SrSnO₃, with 1 and 1 planes of cations in turn, stress-free: the layers' plane changes", "a (111) superlattice of perovskite SrTiO₃ and SrSnO₃, stress-free: the number of planes of each changes"], "method": "Plane-wave PAW DFT in VASP 6.6.1 (a patched build, r10), at 0 K and without spin, in a neutral periodic cell, Sr₈Ti₄Sn₄O₂₄. It has a cutoff of 600 eV, mostly the GW potentials, a correction for Pulay stress, and 8 k-points, moved a quarter of a step off Γ. The learned potential PET-MAD searched for distortions from 34 shaken starts, and PBEsol relaxed its lowest 2 minima and went on from the lowest. Each functional relaxed the atoms and the lattice itself, and went on downhill wherever a vibration at Γ was unstable, alone or with a strain, whose stiffness was taken from the learned potential. So only distortions with this cell's period were tried. Force constants are by central differences: along all 117 directions in PBEsol, and along the soft and polar ones (18 in r²SCAN+rVV10 and 18 in the LDA) in the others, with PBEsol's between the rest. Optical permittivities and Born charges are by perturbation theory, which VASP doesn't have for meta-GGAs. So each permittivity that is labelled r²SCAN+rVV10 has that functional's structure and forces, but PBEsol's optical part and Born charges on that structure. For fields of 1 MV/cm, the atoms are relaxed at fixed strain under the field's forces on their zero-field Born charges, with the symmetry that the field leaves. Gaps are on a finer mesh through Γ. A hybrid's is for the r²SCAN+rVV10 structure, as PBEsol's gap there plus the hybrid's change from it on a coarse mesh. The dielectric-dependent hybrid is PBE0 with its share of exact exchange set to 1 over PBEsol's mean optical permittivity there.", "definitions": "Permittivities are relative and at fixed strain, for one domain with classical ions at 0 K, and have no part from moving walls, hopping defects or carriers. a, b and c are the conventional axes of the ideal perovskite structure, as this cell deforms them. Where it shears them, values along a, b and c are along the three perpendicular directions that lie nearest to them. A mean is a third of the trace. A numerical range is for every force constant being 0.1 eV/Å² stiffer or softer, and a permittivity is given as over a value where a direction that carries a dipole is too flat to resolve. The permittivity between two fields is the change in electric displacement over the change in field, each applied to the relaxed cell. An axis's soft mode is the lowest transverse vibration that gives at least a tenth of the ions' permittivity along it, or else the one that gives most. Where several give about a tenth, a slight change in the forces can change which that is. A negative frequency is an imaginary one. A polar distortion is one that allows a polarisation which the ions on their ideal sites wouldn't, and may be only a dopant's off-centring. Shifts are from the nearest ideal sites, less the anions' mean shift. Their polarisation has no part from the electrons, and includes that of the atoms that move around a dopant or vacancy, which isn't ferroelectricity. Space groups hold within 0.012 Å, and coordinations are Hoppe's effective ones. A cell's framework is the bonds of the cations on Ti's sites, up to 1.3 times each one's mean length. The cell counts as its phase while it keeps most of the ideal framework's bonds, gains few others, and keeps roughly its shape, so it may be tilted, distorted, or rebuilt around a dopant.", "known_errors": ["Against measurements, where the first method is judged by marks that were set beforehand. In these checks alone, a cell with any polar distortion counts as having a 1/ε of 0, since none of the measured crystals is ferroelectric.", "1/ε of titanates and KTaO₃ at room temperature, in r²SCAN+rVV10, PBEsol and the LDA: 5 values are off by a mean 46%, 61% and 32%, or with signs −43%, −61% and −12% (mark 20%). That misses. Scored again afterwards, with each polar cell's own permittivity: 5 values are off by a mean 36%, 42% and 32%, or with signs −33%, −41% and −12%.", "1/ε of rutile, titanates and BaZrO₃ under 50 K, in r²SCAN+rVV10, PBEsol and the LDA: 6 values are off by a mean 32%, 49% and 31%, or with signs −27%, −49% and −2.7% (mark 20%). That misses.", "1/ε between undoped oxides or their axes, in r²SCAN+rVV10, PBEsol and the LDA: 20 changes are off by 23%, 24% and 26% of their mean size (mark 50%); the sign is right in 20, 20 and 20 of 20 (mark 80%). That passes. Scored again afterwards, with each polar cell's own permittivity: 20 changes are off by 24%, 26% and 26% of their mean size; the sign is right in 20, 19 and 20 of 20.", "Whether a crystal, alloy or strained film is ferroelectric when cold, in r²SCAN+rVV10, PBEsol and the LDA: it's right in 17, 15 and 17 of 19 (mark 80%). That passes.", "SrTiO₃'s permittivity between ±1 MV/cm at room temperature, from a fit that is probably extrapolated, and which of two directions in rutile a field lowers more, in r²SCAN+rVV10, PBEsol and the LDA: 1 value is off by 39%, 54% and 17%, or with signs 39%, 54% and 17% (mark 30%); the sign is right in 1, 1 and 1 of 1 (mark 100%). That misses.", "Undoped oxides' soft modes at room temperature, in r²SCAN+rVV10, PBEsol and the LDA: 11 values are off by a mean 17%, 27% and 15%, or with signs −14%, −27% and −9% (mark 15%). That misses.", "Undoped oxides' lattice constants at room temperature, in r²SCAN+rVV10, PBEsol and the LDA: 12 values are off by a mean 0.2%, 0.3% and 1.2%, or with signs −0.2%, −0.3% and −1.2% (mark 0.5%). That passes.", "Undoped oxides' optical permittivity, which for the first method is PBEsol's on its structure, in r²SCAN+rVV10, PBEsol and the LDA: 7 values are off by a mean 15%, 16% and 15%, or with signs 15%, 16% and 15% (mark 10%). That misses.", "Undoped oxides' gaps, mostly optical ones, in HSE06, the dielectric-dependent hybrid, r²SCAN+rVV10, PBEsol and the LDA: 18 values are off by a mean 8%, 6%, 29%, 42% and 40%, or with signs −2.6%, 3.0%, −29%, −42% and −40% (mark 10%); 11 changes are off by 38%, 20%, 38%, 48% and 43% of their mean size (mark 50%); the sign is right in 10, 11, 10, 9 and 10 of 11 (mark 80%). That passes.", "No superlattice has a check against measurements.", "Undoped SrTiO₃ is slightly ferroelectric here in r²SCAN+rVV10 and PBEsol, but not in the LDA, so a change that undoes this can raise its permittivity. The real crystal isn't polar even when cold, because of its ions' quantum motion, which is left out here.", "A ferroelectric cell's permittivity is that of one frozen domain. So a dopant or strain that makes it more polar can lower it here, and yet raise it at room temperature, by bringing the Curie point nearer. No such permittivity has a check against measurements.", "A finer k-mesh moved a soft mode's force constant by up to 0.1 eV/Å² in rutile, anatase and SrTiO₃, which is about 3% of a permittivity of 100, and 30% of one of 1,000. Equivalent axes can differ by as much. Four cases were repeated whole on finer meshes, which moved their gaps by under 1%.", "In the first 63 repeats in Quantum ESPRESSO, with other potentials, PBEsol's 1/ε differed by a median 3%. Soft crystals differed more: KTaO₃'s permittivity was about 330 here and 2,500 there, and BaO's 109 and 75.", "The learned potential slightly favours polar forms. Of the first 135 cells that were searched again from another seed, two ended lower, by 1 and 4 meV per formula unit. "], "static_permittivity_normal_to_the_layers": {"r²SCAN+rVV10": 27.0, "PBEsol": 29.6, "LDA": 26.6}, "static_permittivity_along_a_b_c": {"r²SCAN+rVV10": [28.5, 28.5, 28.4], "PBEsol": [31.5, 31.5, 31.2], "LDA": [28.3, 28.3, 28.1]}, "mean_static_permittivity": {"r²SCAN+rVV10": 28.5, "PBEsol": 31.4, "LDA": 28.3}, "principal_static_permittivities": {"r²SCAN+rVV10": [25.1, 28.5, 31.8], "PBEsol": [27.6, 31.4, 35.4], "LDA": [24.9, 28.2, 31.6]}, "optical_permittivity_along_a_b_c": {"PBEsol on the r²SCAN+rVV10 structure": [5.01, 5.01, 4.99], "PBEsol": [5.03, 5.03, 5.01], "LDA": [4.98, 4.98, 4.96]}, "normal to the layers": {"static_permittivity's_numerical_range": {"r²SCAN+rVV10": [26.6, 27.4], "PBEsol": [29.1, 30.1], "LDA": [26.2, 27.0]}, "permittivity_between_fields_of_±1_MV_per_cm": {"r²SCAN+rVV10": 27.0, "PBEsol": 29.5, "LDA": 26.6}, "polarisation_gained_in_each_field_uC_per_cm2": {"r²SCAN+rVV10": [2.3, 2.3], "PBEsol": [2.52, 2.52], "LDA": [2.27, 2.27]}, "energy_stored_in_each_field_J_per_cm3": {"r²SCAN+rVV10": [1.15, 1.15], "PBEsol": [1.26, 1.26], "LDA": [1.13, 1.13]}}, "soft_mode_along_a_b_c_per_cm": {"r²SCAN+rVV10": [142, 142, 150], "PBEsol": [136, 136, 144], "LDA": [148, 148, 152]}, "its_share_of_the_ions'_permittivity": {"r²SCAN+rVV10": [0.19, 0.19, 0.26], "PBEsol": [0.15, 0.15, 0.24], "LDA": [0.1, 0.1, 0.24]}, "the_cell's_lowest_and_highest_optical_vibration_per_cm": {"PBEsol": [70, 776]}, "gap_eV": {"r²SCAN+rVV10": 3.65, "PBEsol": 3.15, "LDA": 3.31, "HSE06": 4.82, "dielectric-dependent hybrid": 5.09}, "dielectric-dependent_hybrid's_share_of_exact_exchange": 0.2, "space_group": {"r²SCAN+rVV10": "P2_1/c", "PBEsol": "P2_1/c", "LDA": "P2_1/c"}, "a_b_c_A": {"r²SCAN+rVV10": [3.972, 3.972, 3.958], "PBEsol": [3.97, 3.97, 3.96], "LDA": [3.933, 3.933, 3.923]}, "angles_deg": {"r²SCAN+rVV10": [90.0, 90.0, 89.8], "PBEsol": [90.1, 90.1, 89.9], "LDA": [90.1, 90.1, 89.8]}, "volume_per_formula_unit_A3": {"r²SCAN+rVV10": 62.44, "PBEsol": 62.4, "LDA": 60.7}, "mean_polar_shift_of_Ti_along_a_b_c_A": {"r²SCAN+rVV10": [0.0, 0.0, 0.0], "PBEsol": [0.0, 0.0, 0.0], "LDA": [0.0, 0.0, 0.0]}, "mean_angle_at_the_anions_that_join_octahedra_deg": {"r²SCAN+rVV10": 164.9, "PBEsol": 162.8, "LDA": 162.3}, "what_explains_them_in_r²SCAN+rVV10": {"by_element": {"Sr": {"mean_bond_A": 2.728, "shortest_bond_A": 2.541, "coordination": 10.2, "largest_shift_A": 0.06, "mean_PBEsol_born_charge_along_a_b_c_e": [2.56, 2.56, 2.51]}, "Sn": {"mean_bond_A": 2.046, "shortest_bond_A": 2.046, "coordination": 6.0, "largest_shift_A": 0.0, "mean_PBEsol_born_charge_along_a_b_c_e": [5.07, 5.07, 5.06]}, "Ti": {"mean_bond_A": 1.956, "shortest_bond_A": 1.955, "coordination": 6.0, "largest_shift_A": 0.0, "mean_PBEsol_born_charge_along_a_b_c_e": [6.01, 6.01, 6.02]}, "O": {"largest_shift_A": 0.3, "mean_PBEsol_born_charge_along_a_b_c_e": [-2.7, -2.7, -2.68]}}, "framework's_bonds": {"ideal": 48, "lost": 0, "new": 0}, "valence_edge": {"over_the_mean_potential_at_the_oxygen_cores_eV": 121.95, "elements'_shares": {"O": 0.97}}, "conduction_edge": {"over_the_mean_potential_at_the_oxygen_cores_eV": 125.6, "elements'_shares": {"Ti": 0.68, "O": 0.17, "Sn": 0.15}}}, "changes": {"from": "perovskite SrTiO₃, stress-free", "1000 over the mean static permittivity": {"r²SCAN+rVV10": 33.6, "PBEsol": 28.7, "LDA": 33.9, "methods_agree_on_the_sign": "yes"}, "the gap, in eV": {"r²SCAN+rVV10": 1.27, "PBEsol": 1.03, "LDA": 1.33, "HSE06": 1.33, "dielectric-dependent hybrid": 1.67, "methods_agree_on_the_sign": "yes"}}, "r²SCAN+rVV10_structure": {"cell_A": [[7.944, 0.017, -0.003], [0.017, 7.944, -0.003], [-0.003, -0.003, 7.916]], "fractional_positions": {"Sr": "0.0039 0.9934 0.0002; 0.9961 0.0066 0.4998; 0.0066 0.4961 0.9998; 0.9934 0.5039 0.5002; 0.5066 0.9961 0.9998; 0.4934 0.0039 0.5002; 0.5039 0.4934 0.0002; 0.4961 0.5066 0.4998", "Sn": "0.2500 0.2500 0.2500; 0.2500 0.7500 0.7500; 0.7500 0.2500 0.7500; 0.7500 0.7500 0.2500", "Ti": "0.2500 0.2500 0.7500; 0.2500 0.7500 0.2500; 0.7500 0.2500 0.2500; 0.7500 0.7500 0.7500", "O": "0.2222 0.2261 0.9941; 0.9942 0.2656 0.2769; 0.2338 0.9943 0.2770; 0.2778 0.2739 0.5059; 0.0057 0.2662 0.7230; 0.2344 0.0058 0.7231; 0.2739 0.7778 0.0059; 0.0058 0.7344 0.2231; 0.2662 0.5057 0.2230; 0.2261 0.7222 0.4941; 0.9943 0.7338 0.7770; 0.2656 0.4942 0.7769; 0.7739 0.2778 0.0059; 0.5058 0.2344 0.2231; 0.7662 0.0057 0.2230; 0.7261 0.2222 0.4941; 0.4943 0.2338 0.7770; 0.7656 0.9942 0.7769; 0.7222 0.7261 0.9941; 0.4942 0.7656 0.2769; 0.7338 0.4943 0.2770; 0.7778 0.7739 0.5059; 0.5057 0.7662 0.7230; 0.7344 0.5058 0.7231"}}, "run_times": ["a search with the learned potential PET-MAD, 3 runs (20 to 40 atoms): 63 to 198 s each on 16 vCPUs (AMD EPYC, Intel Xeon).", "PBEsol relaxation in VASP, 3 runs (40 atoms): 319 to 650 s each on 32 vCPUs (AMD EPYC, Intel Xeon).", "PBEsol forces on displaced atoms in VASP, 3 runs (40 atoms): 1,336 to 1,825 s each on 32 vCPUs (AMD EPYC).", "r²SCAN+rVV10 relaxation in VASP (40 atoms): 914 s on 32 vCPUs (AMD EPYC).", "PBEsol permittivity and Born charges by perturbation theory in VASP, 2 runs (40 atoms): 2,239 to 2,833 s each on 32 vCPUs (AMD EPYC).", "r²SCAN+rVV10 forces on displaced atoms in VASP, 3 runs (40 atoms): 1,095 to 3,076 s each on 32 vCPUs (AMD EPYC, Intel Xeon).", "r²SCAN+rVV10 relaxation under constant forces in VASP (40 atoms): 802 s on 32 vCPUs (Intel Xeon).", "r²SCAN+rVV10 levels on a fine mesh in VASP (40 atoms): 806 s on 32 vCPUs (AMD EPYC).", "PBEsol relaxation under constant forces in VASP (40 atoms): 346 s on 32 vCPUs (Intel Xeon).", "PBEsol levels on a fine mesh in VASP, 2 runs (40 atoms): 558 to 654 s each on 32 vCPUs (AMD EPYC).", "LDA relaxation in VASP (40 atoms): 341 s on 32 vCPUs (Intel Xeon).", "LDA forces on displaced atoms in VASP, 2 runs (40 atoms): 369 to 1,993 s each on 32 vCPUs (AMD EPYC).", "LDA permittivity and Born charges by perturbation theory in VASP (40 atoms): 5,676 s on 32 vCPUs (AMD EPYC).", "LDA relaxation under constant forces in VASP (40 atoms): 248 s on 32 vCPUs (AMD EPYC).", "LDA levels on a fine mesh in VASP (40 atoms): 701 s on 32 vCPUs (AMD EPYC).", "HSE06 single point in VASP, 3 runs (20 to 40 atoms): 371 to 1,237 s each on 32 vCPUs (AMD EPYC, Intel Xeon).", "dielectric-dependent hybrid single point in VASP (40 atoms): 1,298 s on 32 vCPUs (AMD EPYC).", "PBEsol relaxation in VASP, 4 runs (20 atoms): 125 to 316 s each on 16 vCPUs (AMD EPYC, Intel Xeon).", "PBEsol forces on displaced atoms in VASP, 4 runs (20 atoms): 845 to 1,289 s each on 16 vCPUs (AMD EPYC).", "r²SCAN+rVV10 relaxation in VASP, 3 runs (20 atoms): 293 to 1,237 s each on 16 vCPUs (AMD EPYC).", "PBEsol permittivity and Born charges by perturbation theory in VASP, 2 runs (20 atoms): 1,308 to 2,349 s each on 16 vCPUs (AMD EPYC).", "r²SCAN+rVV10 forces on displaced atoms in VASP, 6 runs (20 atoms): 593 to 982 s each on 16 vCPUs (AMD EPYC).", "LDA relaxation in VASP, 2 runs (20 atoms): 261 to 856 s each on 16 vCPUs (AMD EPYC).", "LDA forces on displaced atoms in VASP, 4 runs (20 atoms): 135 to 669 s each on 16 vCPUs (AMD EPYC).", "PBEsol levels on a fine mesh in VASP, 2 runs (20 atoms): 176 to 277 s each on 16 vCPUs (AMD EPYC)."]}